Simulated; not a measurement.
{"property": "adsorption energy", "adsorbate": "ZnEt2", "adsorbate_name": "diethylzinc", "adsorbate_formula": "C4H10Zn", "surface": "bare anatase TiO₂(001)", "series": ["Adsorption of ZnEt2 on bare TiO₂ and SrTiO₃, changing the form and face", "Adsorption of ZnEt2 on anatase TiO₂(001), changing how the surface is ended"], "definition": "The energy of the slab with one adsorbate, less those of the relaxed clean slab and the free adsorbate, so that a negative one means binding. It has no zero-point, thermal or spin–orbit term.", "method": "Plane-wave PAW DFT, with a dipole correction and Gaussian smearing of 0.01 eV, extrapolated to none. r²SCAN+rVV10 relaxed the slabs at a cutoff of 570 eV with a shifted 2×2 mesh. rev-vdW-DF2, RPBE-D3, HSE06-D3 and ωB97M-V are self-consistent single points on those structures, at 510 eV (570 for ωB97M-V). D3 is the dftd3 library's, with zero damping for RPBE and Becke–Johnson damping for HSE06. The free adsorbate is in a box, at Γ, relaxed from a conformer that the learned potential OrbMol chose. The DFT code's cutoffs are the middle of a smooth edge, and its single points have its search for lower electronic states. The slab's runs have no spin, and that with the adsorbate was tested for a magnetic state.", "slab": "The slab was cut from the bulk crystal, with 4 trilayers, of which the lowest 2 are held. Its back is bare and relaxed. Its cell has 72 O and 36 Ti, and one adsorbate on one side, which is 0.78 per nm².", "search": "The learned potential PET-MAD with D3 and another learned potential proposed poses from 240 starts and 48 further moves. DFT took a few steps in 16 trials, and went on to relax 7. The search was for the whole molecule, and didn't look for its reactions, whose products may lie much lower. Starts were put in contact, so a barrier may lie between the gas and a structure here.", "known_errors": "Against 25 measured energies of small molecules on bare MgO, TiO₂ and ZnO, r²SCAN+rVV10 passed our check. It missed them by 0.12 eV on average (20% of their mean), always binding too strongly, and changes between like cases by 0.08 eV (23%). The other methods' errors in the energies were 9% in rev-vdW-DF2, 17% in RPBE-D3, 24% in HSE06-D3 and 19% in ωB97M-V. None of those adsorbates had Zn, so this case counts as unchecked. In 76 adsorptions of molecules on silicon and, less often, its oxide and nitride, mostly weak ones, the mean differences from our values corrected to CCSD(T) were 8% (0.05 eV) for r²SCAN+rVV10, 10% for rev-vdW-DF2, 12% for ωB97M-V, 15% for RPBE-D3 and 17% for HSE06-D3. In 70 random cases, two searches that were at least as thorough as this one differed by over 0.05 eV in five (by up to 1.2 eV, or about 50%), and in a sixth only one of them found a minimum with the molecule whole. So a lower structure is missed in a few per cent or more. In 25 cases, 1.3 to 2 times the area moved the energy by 0.02 eV on average (1%), and 0.19 at most. In 27 cases on nine crystalline faces, a slab half as thick again moved it by 0.01 eV on average (1%) and 0.08 at most, but on rutile TiO₂(110) the thickness moved it by up to 0.3 eV (12%).", "notes": ["This slab is the plain cut, which leaves out any reconstruction of the real clean face. An adsorbate can open its strained Ti–O–Ti bridges.", "The energies here count from a higher, metastable form."], "adsorption_energy_eV": {"r²SCAN+rVV10": -1.64, "rev-vdW-DF2": -1.11, "RPBE-D3": -1.07, "HSE06-D3": -1.76, "ωB97M-V": -1.56}, "agreement": "The 5 functionals agree on the sign. They span 0.69 eV, or 42% of r²SCAN+rVV10's value.", "lower_product_from_another_start": {"about": "So in r²SCAN+rVV10 the whole adsorbate is at best metastable. The barrier to this wasn't calculated and may be high, and other products may lie lower.", "binding": "It is split into C2H5Zn (bonded to the surface's O and Ti) and C2H5 (bonded to the surface's Ti). Within the adsorbate 1 Zn–C bond opened. Within the slab 2 Ti–O bonds opened.", "energy_from_the_same_zero_eV": {"r²SCAN+rVV10": -2.28, "rev-vdW-DF2": -1.57, "RPBE-D3": -1.49, "HSE06-D3": -2.51, "ωB97M-V": -2.23}}, "in_r²SCAN+rVV10": {"geometry": {"about": "A bond here is a distance within 0.4 Å of the sum of two covalent radii, or 0.3 Å with H.", "binding": "1 of its C is bonded to 1 Ti of the surface; its Zn is bonded to 1 O of the surface; 1 of its H is bonded to 1 Ti of the surface. Within the slab 1 Ti–O bond opened.", "bonds_to_the_surface": {"adsorbate C (which had bonds to 1 C, 2 H and 1 Zn) to surface Ti (which had bonds to 5 O)": {"ang": [2.27], "bond_index_ICOBI": [0.57]}, "adsorbate Zn (which had bonds to 2 C) to surface O (which had bonds to 2 Ti)": {"ang": [1.93], "bond_index_ICOBI": [0.2]}, "adsorbate H (which had bonds to 1 C) to surface Ti (which had bonds to 5 O)": {"ang": [2.14], "bond_index_ICOBI": [0.06]}}, "height_of_its_lowest_Zn_over_the_outermost_O_ang": 1.33, "its_most_changed_bonds_free_and_adsorbed_ang": {"Zn–C": [[1.93, 2.148], [1.93, 1.959]], "C–H": [[1.096, 1.108], [1.092, 1.099], [1.092, 1.099], [1.096, 1.1]]}, "angles_free_and_adsorbed_deg": {"at its bonded Zn": [[179.8], [123.9]]}, "largest_move_in_the_slab_but_for_H_ang": {"O": 1.05}, "shortest_distance_to_its_periodic_images_ang": 5.72}, "parts_of_the_energy_eV": {"straining_the_slab": 0.9, "straining_the_adsorbate": 1.47, "between_its_periodic_images_without_the_slab": 0.0, "joining_the_two_in_those_shapes": -4.01}, "rVV10's_term_within_the_whole_eV": -0.44, "bader_charges_e": {"net_on_the_adsorbate's_atoms": 0.19, "at_its_closest_bonds_before_and_after": {"adsorbate C (which had bonds to 1 C, 2 H and 1 Zn)": [-0.31, -0.48], "adsorbate Zn (which had bonds to 2 C)": [0.78, 1.01], "surface O (which had bonds to 2 Ti)": [-1.1, -1.09], "adsorbate H (which had bonds to 1 C)": [-0.03, -0.02]}}, "dipole_of_the_free_adsorbate_debye": 0.04, "shift_of_the_vacuum_level_on_adsorption_eV": -0.03, "structure": {"about": "In Å, from the slab's nearest atom, with z along the outward normal.", "cell_ang": [[11.325, 0.0, 0.0], [0.0, 11.325, 0.0], [0.0, 0.0, 32.0]], "adsorbate": ["Zn -1.24 -1.26 0.76", "C -3.24 0.65 1.70", "C -2.60 -0.69 2.05", "H -3.56 1.23 2.58", "H -2.58 1.33 1.14", "H -4.17 0.50 1.13", "H -3.37 -1.44 2.24", "H -2.05 -0.59 3.00", "C -0.41 -3.71 2.19", "C 0.24 -2.77 1.17", "H -0.86 -4.58 1.70", "H 0.32 -4.07 2.92", "H -1.20 -3.20 2.74", "H 0.66 -1.88 1.67", "H 1.17 -3.25 0.80"], "nearest_atoms_of_the_slab": ["O 0.00 0.00 0.00", "Ti 0.09 -3.24 -1.05", "Ti -3.69 0.82 -1.20", "O -3.63 -0.89 -0.80", "O 0.05 -4.92 -0.63", "O 1.89 -2.76 -1.51", "O -3.74 3.00 -0.65", "O -1.72 -2.74 -1.46", "O -1.84 1.17 -1.59", "O -5.58 1.03 -1.54", "O 3.81 -4.59 -0.63", "Ti 3.84 -2.94 -1.20", "Ti 0.08 1.27 -1.12", "O 0.07 3.03 -0.46", "Ti -3.68 -2.97 -1.21", "O -3.66 -4.63 -0.64", "Ti 0.07 -6.71 -1.27", "O 3.82 -0.85 -0.67"]}}, "orbital_levels_from_the_vacuum_eV": {"about": "A thin slab's edges differ from a thick crystal's, and may be those of either face. An empty level within 1.2 eV of the vacuum is left out.", "r²SCAN+rVV10": {"clean_slab_over_the_whole_zone": {"highest_filled": -6.82, "lowest_empty": -4.43}, "free_adsorbate": {"highest_filled": -5.64}, "clean_slab_on_the_mesh": {"highest_filled": -6.86, "lowest_empty": -4.22}, "with_the_adsorbate_on_the_mesh": {"highest_filled": -5.83, "lowest_empty": -4.2, "shares_of_those_on_the_adsorbate": [0.84, 0.0]}}, "HSE06": {"clean_slab_over_the_whole_zone": {"highest_filled": -7.5, "lowest_empty": -3.97}, "free_adsorbate": {"highest_filled": -6.17}, "clean_slab_on_the_mesh": {"highest_filled": -7.55, "lowest_empty": -3.75}, "with_the_adsorbate_on_the_mesh": {"highest_filled": -6.36, "lowest_empty": -3.8, "shares_of_those_on_the_adsorbate": [0.86, 0.0]}}}, "runs_below": "They are those on the slab with its adsorbate, and any that ran out of memory. The references' had like inputs, and are left out with their warnings. The first steps were stopped after six on purpose, which the DFT code can call a failure.", "run_times": ["run in the DFT code that needed more memory: 34 s on 8 vCPUs (AMD EPYC).", "relaxations with a learned potential, and not DFT (123 atoms): 42 s on one shared H100.", "search for poses with the learned potential PET-MAD-S 1.6.0 and D3 (123 atoms): 1,202 s on 16 vCPUs (Intel Xeon).", "r²SCAN+rVV10 first steps from several poses in the DFT code, 5 runs (123 atoms): 833 to 2,750 s each on 8 vCPUs (AMD EPYC, Intel Xeon).", "r²SCAN+rVV10 relaxation, 7 runs (123 atoms): 604 to 2,452 s each on 8 vCPUs (AMD EPYC, Intel Xeon).", "r²SCAN+rVV10 single point, 2 runs (123 atoms): 420 to 609 s each on 16 vCPUs (AMD EPYC, Intel Xeon).", "rev-vdW-DF2 and RPBE single points, 2 runs (123 atoms): 154 to 304 s each on 8 vCPUs (AMD EPYC, Intel Xeon).", "HSE06 single point, 2 runs (123 atoms): 1,376 to 1,597 s each on 16 vCPUs (Intel Xeon).", "run in the DFT code that needed more memory, 3 runs: 1,772 to 5,020 s each on 16 vCPUs (AMD EPYC, Intel Xeon).", "ωB97M-V single point, 2 runs (123 atoms): 4,447 to 4,867 s each on 32 vCPUs (Intel Xeon)."]}